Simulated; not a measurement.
{"step": "AlBr3* → AlBr2* + Br*", "face": "Mo(321)", "about": "Part of a network of reactions for the thermal atomic layer deposition of Mo on itself. The slab was cut from the crystal at rev-vdW-DF2's lattice (a = 3.149 Å), and is 8.2 Å thick, with its lowest 45% of atoms held. It has narrow (110) terraces, between close-packed steps. In rev-vdW-DF2's tests of this slab with Cl, CO and an adatom, a finer k-mesh than the energies' moved an energy of adsorption by up to 0.02 eV (0.9%), a wider cell (where the site was the same) by 0.010 eV (0.5%), and more held layers by 0.007 eV (0.4%), where the percentages are of those energies' mean size.", "method": "Plane-wave PAW DFT in our DFT code. rev-vdW-DF2 made the structures and vibrations, from starts that learned potentials proposed, and r²SCAN+rVV10, optB88-vdW and RPBE are single points on those structures. optB88-vdW is close kin to rev-vdW-DF2, so their agreement shows little, and RPBE has no dispersion, so it binds large fragments too weakly. A star marks what is adsorbed. Each fragment is alone in its cell on a clean face, where a film that grows is crowded and rough. Energies are electronic, with no zero-point energy unless they say so. The slab is Mo66, with its lowest 30 atoms held, in a cell of 1.11 nm² by 25 Å, with a dipole correction. Its k-mesh is 2×2 shifted for structures and 3×3 for energies, which are extrapolated from a Gaussian smearing of 0.2 eV. Each energy had a search for lower electronic states. rev-vdW-DF2's also tested for a magnet, and the other methods have spin only where it found one. Wavenumbers are with the slab held still, so by the reduced mass the stretch of a bond to one of its atoms is too low, by up to about half where that atom is much the lighter. Reactants and products are each at their lowest found, and apart, from runs that aren't among those timed here. Free molecules and solids were relaxed in rev-vdW-DF2 too, in cells and meshes of their own, and each method has one cutoff for them and the slab. Atoms count as bonded within 1.22 times the sum of their covalent radii plus 0.1 Å, and hollows of different stacking aren't told apart.", "search": "The learned potential PET-MAD began 18 scans and 40 guesses with the bonds half made, and refined the lowest, which it also tried at 24 other places. Another learned potential climbed from 32 copies of the lowest tops. DFT tried 3 of the lowest paths, and a lower one may exist. Moves between sites and conformers are taken to be faster than the step. One calculator jumped between all these structures, which is the likely cause of any warning on its trajectory's energy.", "known_errors": ["Against 15 barriers of small molecules on Ru, Rh, Ir and NiAl, derived from measurements (three are those of functionals that match molecular beams, one of them RPBE), the mean absolute error was 0.41 eV (46% of the mean size) in rev-vdW-DF2, 0.50 (55%) in r²SCAN+rVV10, 0.35 (39%) in optB88-vdW and 0.16 (18%) in RPBE. On average rev-vdW-DF2 put the 7 from the gas 0.56 eV (77%) too low, the 5 splittings on the surface 0.29 eV (31%) too low and the 3 recombinations 0.28 eV (22%) too high. In rev-vdW-DF2, 29 differences between them of over 0.2 eV (0.87 on average) were 58% off, and 86% had the right sign. So rev-vdW-DF2 missed our pass mark (0.2 eV and 25%, with differences under 50% off and 85% right in sign). RPBE met it. Trends between faces are barely tested. No measured case had a halogen, a precursor or a large ligand, or was on Mo or a silicide.", "In all 26 whole reactions that were checked against tabulated enthalpies (of metal halides, carbonyls and RuO₄), all four methods put the way from the gaseous precursor to the film too far uphill, by a mean 1.6 to 1.9 eV a molecule (47% to 57% of the mean size). Their spread doesn't show this error, and how it's shared among the steps is unknown.", "A random 162 steps were searched again on PET-MAD alone, about three times as hard and from another seed. In rev-vdW-DF2 its top was over 0.1 eV lower (about 14% of a typical barrier) in 24, and that much higher in 11. Only 10 of the lower ones were converged saddles that lead to the products, and those were at most 0.5 eV lower.", "As a test of the program alone, VASP made r²SCAN+rVV10 single points on the same structures for 1099 steps of smaller fragments without spin. Its barriers differed from our DFT code's by a mean 0.004 eV (0.6% of their mean size), and by at most 0.03."], "outcome": "On the lowest proposed path DFT found no saddle, and its start relaxed straight to the products. The top is no stationary point: DFT relaxed it with its reacting coordinates held where PET-MAD's path was highest, and with springs on any other bond within the adsorbate that was about to part.", "top_above_the_free_molecule_eV": {"rev-vdW-DF2": -3.4, "r²SCAN+rVV10": -3.73, "optB88-vdW": -3.34, "RPBE": -2.24, "range": "1.49 eV, 47% of their mean size (0.39 eV without RPBE)", "signs": "agree"}, "in_rev-vdW-DF2": {"apart": {"Br*": "Br to 2 Mo"}, "along_the_path": {"top": {"eV_against_the_top_on_the_structures_mesh": 0.0, "parting_Al1–Br4_Å": 2.99, "bonded": "Al to 3 Mo; Br to 2 Mo; Br to 3 Mo"}, "after": {"eV_against_the_top_on_the_structures_mesh": -1.63, "parting_Al1–Br4_Å": 3.7, "bonded": "Al to 6 Mo; Br to 2 Mo (×2); Br to 3 Mo"}}, "at_the_top": {"bonds_to_the_slab_Å": {"Al1–Mo(s)": [2.5, 3.08, 3.14], "Br2–Mo(s)": [2.6, 2.74], "Br4–Mo(s)": [2.65, 2.88, 2.9]}, "own_bonds_Å": {"Al1–Br2": 2.89, "Al1–Br3": 2.28, "Al1–Br4": 2.99}, "bader_charge_e": -0.58, "bader_charges_e": {"Al1": 1.3, "Br2": -0.56, "Br3": -0.77, "Br4": -0.55}, "work_function_eV": {"clean": 4.45, "with_it": 4.81}, "d_band_centre_of_the_bonded_atoms_when_clean_eV": -0.17, "largest_move_of_a_slab_atom_Å": 0.12, "wavenumbers_cm-1": "10 25 35 40 58 67 84 98 129 153 171 449", "structure_Å": "Al1 0.00 0.00 1.59; Br2 1.60 2.28 2.37; Br3 -0.59 -0.74 3.67; Br4 2.75 -1.14 1.93; Mo(s) -0.45 0.59 -0.80; Mo(s) 1.55 -1.34 -0.70; Mo(s) 2.55 1.06 0.10; Mo(s) 0.52 2.96 0.10; Mo(s) 4.54 -0.88 0.00"}}, "notes": ["AlBr3* has no energy, as it relaxed to AlBr* + 2 Br*.", "AlBr2* has no energy, as it relaxed to Al* + 2 Br*.", "Past the top further bonds part, to give AlBr* + 2 Br*, so the path doesn't end at the equation's products, and any backward rate follows only from detailed balance.", "No barrier was sought between the gas and its adsorbed state."], "run_times": ["a search for a fragment's poses with the learned potential PET-MAD (70 atoms): 840 s on 16 vCPUs (Intel Xeon).", "a search for a step's saddles with the learned potential PET-MAD (70 atoms): 590 s on 16 vCPUs (AMD EPYC).", "rev-vdW-DF2 search for a saddle and its ends in our DFT code, with the learned potential PET-MAD choosing the steps (70 atoms): 1,153 s on 16 vCPUs (Intel Xeon).", "rev-vdW-DF2 relaxation of a slab in our DFT code (66 atoms): 29 s on 16 vCPUs (AMD EPYC).", "rev-vdW-DF2 single point on a slab in our DFT code, with a search for lower electronic states, 3 runs (66 to 70 atoms): 16 to 819 s each on 16 vCPUs (AMD EPYC, Intel Xeon).", "r²SCAN+rVV10 single point on a slab in our DFT code, with a search for lower electronic states, 2 runs (66 to 70 atoms): 117 to 450 s each on 16 vCPUs (AMD EPYC, Intel Xeon).", "optB88-vdW single point on a slab in our DFT code, with a search for lower electronic states, 2 runs (66 to 70 atoms): 36 to 223 s each on 16 vCPUs (AMD EPYC, Intel Xeon).", "RPBE single point on a slab in our DFT code, with a search for lower electronic states, 2 runs (66 to 70 atoms): 34 to 121 s each on 16 vCPUs (AMD EPYC, Intel Xeon).", "searches for saddles and their ends with a learned potential, and not DFT (70 atoms): 26 s on one shared H100.", "rev-vdW-DF2 force constants of an adsorbate by finite differences in our DFT code (70 atoms): 470 s on 16 vCPUs (Intel Xeon)."]}